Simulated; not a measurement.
{"film": "amorphous In–Ga–Zn oxide (In:Ga:Zn = 5:1:6)", "defect": "one added H", "method": "Plane-wave PAW DFT in VASP 6.6.1, with the potentials In_d, Ga_d_GW, Zn, O and H, at 450 eV, in a periodic amorphous cell of about 72 metal atoms, made self-consistent at the one k-point (¼, ¼, ¼). Each run begins with a rough one in PBEsol, which in a charged cell gives a BRMIX warning, as it starts from neutral atoms. Every run is a single point at a structure that r²SCAN relaxed in our DFT code, in a cell that a learned potential had quenched. A defect's structure is a minimum from a search about one site. It needn't be the lowest there, nor its charge the stable one. The cell has one defect for about 100 O, and a uniform background cancels any charge. Its O are matched to the perfect film's by the least movement, which also names any vacant site, and a distance from the defect is from the nearest of that site and its H. r²SCAN and LAK are meta-GGAs, and HSE06 is a screened hybrid. A shift is a core electron's binding energy, as XPS sees it, less its element's mean in the perfect cell. An initial-state shift has no hole, and is that of the depth of r²SCAN's 1s level, for the metals too. A shift with the hole comes from the cost in total energy of taking an electron from one atom's O 1s, In 3d, Ga 2p or Zn 2p shell and out of the cell, while the valence electrons relax, without spin, and the atoms and the other core electrons are held. That cost less the 1s level's depth is set against its mean over eight O, or two atoms of that metal, drawn at random from the perfect cell, and the difference is added to the initial-state shift. A defect's cell is aligned with the perfect one on the levels of the half of the atoms that lie furthest from the defect. The atoms described are any hydroxyl's O, the nearest metal to any H on metal and, where electrons are trapped, the nearby metal or pair of metals whose spheres gain most s electrons in r²SCAN. Beside an H, those must also match the metals that hold the electrons in our DFT code. If that leaves no O or no metal, the most changed one is added, which is that within 4 Å whose 1s level the defect moves most, up or down. In, Ga and Zn count as bonded to O within 2.65, 2.35 and 2.5 Å, and to H within 2.45, 2.2 and 2.25, and H to O within 1.3.", "film's_making": "The film is modelled by 7 cubic, periodic and stoichiometric cells of 162 atoms, with no surface and no hydrogen of their own. A learned potential cooled each from a melt, at 10 K/ps from 1,900 to 700 K, at no pressure. 1 more of this film's cells was dropped for beginning to crystallise. r²SCAN relaxed the cells to zero pressure, though a cube keeps a shear stress of about 1 GPa, and aged them: it put a vacancy (neutral, and +2) or a proton at each O, or a hydride beside each metal atom, relaxed, undid that and relaxed again, and kept any form that was over 0.04 eV lower with no O–O or metal–metal bond. A wider search can still find lower ones. A sputtered or ALD film isn't made so, and its structure may differ.", "known_errors": "An initial-state shift can have the wrong sign beside a defect: in our first 450 or so defects, r²SCAN's hole added 0.4 to 1.0 eV at a hydroxyl, and took 0.3 to 1.0 eV from a metal with trapped electrons, 0.2 ± 0.1 from a hydride's metal and 0.1 ± 0.2 from an O beside a vacancy. Beside a charged defect that was alone, with no free carriers, the shifts would be roughly 0.2 eV higher for each positive charge and lower for each negative one, which can be 100% of them, and that isn't added. The few drawn atoms leave the zero of the shifts with a hole unsure by about 0.04 eV, or 8% of a shift of 0.5 eV. In five defects' cells, a cutoff of 600 eV or four k-points moved r²SCAN's shifts by at most 0.01 eV, or 2% of their mean size. Between gases, such shifts were within about 5% of those of PySCF with all electrons, though each metal had only two or three gases. No larger cell was tried, and no second code has repeated a film.", "lab_check": "Against hydroxyls' measured O 1s shifts in eight crystalline hydroxides and oxyhydroxides, r²SCAN's were 14% (0.16 eV) off on average, mostly too small, which passes our bar of 25%. LAK's and HSE06's were 12% off. In amorphous InGaZnO₄, ZnGa₂O₄ and ZnAl₂O₄, seven separations of O 1s from a metal's line, less the same in that metal's own oxide, were 92% (0.23 eV) off in r²SCAN, which misses that bar, though the sources themselves scatter by 0.1 to 0.3 eV. The shifts of metal–metal bonds in GaSe and InSe had the right sign and were 33% too small, but are too few for a test. No shift at a vacancy or a hydride was checked.", "series": "XPS shifts: added H atoms in amorphous In–Ga–Zn oxide (In:Ga:Zn = 5:1:6)", "cell": {"name": "cell 2, site 112", "atoms_with_no_defect": "In30 Ga6 Zn36 O90", "side_Å": 12.76, "film's_density_g/cm³": 6.14}, "charge": "−1", "hydrogen_is": "a hydroxyl", "atoms_within_4_Å_of_the_defect_or_described_below,_by_their_numbers_in_this_cell,_xyz_in_Å": "H 162: 0.00 0.00 0.00; O 72: -0.82 -0.56 -0.09; O 105: 1.52 0.57 -0.14; Zn 66: -0.70 -0.05 -2.18; Zn 70: 0.59 -2.25 -0.21; Zn 58: 1.38 1.16 1.73; In 22: -1.43 -0.72 2.07; Ga 30: 1.43 1.78 -1.50; O 93: 0.78 -1.71 -2.13; O 112: -0.32 0.94 2.68; O 116: -0.24 1.91 -2.17; O 132: 0.24 -2.02 2.09; Zn 64: -1.20 2.59 1.70; Zn 65: 3.43 0.00 0.02; In 17: -3.39 -0.33 -0.47; O 120: -3.16 0.47 1.40; O 74: -2.70 -0.11 -2.35; O 87: 0.75 3.05 1.77; O 151: 3.14 0.45 2.03; O 92: 2.41 -2.92 0.40; O 79: -3.00 -2.46 -0.07; In 24: -2.71 3.20 3.75", "about_this_form": ["In r²SCAN this form's highest filled level lies over the conduction edge or within 0.3 eV of it, so in a larger cell the band may take its electrons.", "Its H is bonded as at charge +1, and metals nearby trap the two further electrons. Except in Ga-rich films with no In, such forms nearly always lie over their site's form at +1 in HSE06, even with the Fermi level at the conduction edge.", "The film doesn't go back once this defect is undone, so its changes include a lasting rearrangement."], "atoms": [{"line": "O 1s of atom 72", "is": "a hydroxyl's O", "neighbours_(and_how_many_O_each_metal_has)": "Zn at 2.15 Å (5 O), Zn at 2.20 Å (5 O), In at 2.25 Å (5 O), In at 2.61 Å (6 O); H at 0.998 Å", "from_the_defect_Å": 1.0, "in_the_perfect_film": "In at 2.10 Å (4 O), Zn at 2.14 Å (5 O), In at 2.16 Å (5 O), Zn at 2.24 Å (5 O)", "moved_from_there_Å": 1.18, "initial-state_shift_in_r²SCAN_eV": 0.46, "of_which_the_change_from_the_perfect_film_eV": 0.18, "shift_with_the_hole_eV": {"r²SCAN": 0.97, "LAK": 1.08, "HSE06": 0.98}}, {"line": "In 3d of atom 24", "is": "a metal with a share of the trapped electrons", "neighbours": "O at 2.18, 2.19 and 2.21 Å; nearest metal Zn at 2.62 Å", "from_the_defect_Å": 5.62, "in_the_perfect_film": "O at 2.05, 2.08, 2.12, 2.12 and 2.44 Å; nearest metal Zn at 2.88 Å", "moved_from_there_Å": 0.35, "s_electrons_gained_in_r²SCAN": 0.22, "initial-state_shift_in_r²SCAN_eV": 0.21, "of_which_the_change_from_the_perfect_film_eV": 0.19, "shift_with_the_hole_eV": {"r²SCAN": -0.56, "LAK": -0.59, "HSE06": -0.67}}], "other_atoms_within_4_Å": {"columns": "the atom (and its neighbours), its distance from the defect in Å, its initial-state shift in r²SCAN, and the change in that from the perfect film, in eV", "rows": ["O 105 (GaZn2) 1.63 -0.08 0.13", "Zn 66 (5 O) 2.29 -0.37 -0.67", "Zn 70 (5 O, was 4 O) 2.33 -0.12 -0.37", "Zn 58 (4 O) 2.50 0.15 0.14", "In 22 (5 O, was 4 O) 2.61 -0.09 -0.17", "Ga 30 (4 O) 2.74 -0.28 -0.12", "O 93 (InZn3) 2.84 -0.27 -0.53", "O 112 (InZn3) 2.86 0.01 0.36", "O 116 (InGaZn, was InGaZn2) 2.90 -0.27 -0.43", "O 132 (In2Zn2) 2.92 -0.37 -0.81", "Zn 64 (3 O, was 5 O) 3.32 0.70 0.48", "Zn 65 (4 O) 3.43 0.06 0.11", "In 17 (6 O, was 5 O) 3.44 -0.27 -0.31", "O 120 (In3, was In2Zn2) 3.49 0.06 0.20", "O 74 (InZn3) 3.58 -0.46 -0.43", "O 87 (Zn4) 3.60 -0.04 -0.09", "O 151 (In2Zn2) 3.77 -0.01 0.08", "O 92 (InZn3) 3.81 -0.29 -0.12", "O 79 (In2Zn) 3.88 -0.48 -0.35"]}, "initial-state_shifts_in_r²SCAN_of_the_cell's_89_O_other_than_a_hydroxyl's": {"mean_change_from_the_perfect_film_of_the_11_within_4_Å_eV": -0.18, "greatest_eV": {"here": 0.65, "at_the_same_sites_in_the_perfect_film": 0.75}, "number_over_+0.8_eV": {"here": 0, "at_the_same_sites_in_the_perfect_film": 0}}, "rough_addition_to_the_shifts_beside_the_defect_if_it_were_alone,_with_no_background_or_free_carriers,_as_a_point_charge_in_the_film's_calculated_static_permittivity_eV": -0.2, "mean_seconds_for_one_hole_on_16_vCPUs,_with_the_last_two_starting_from_r²SCAN's_orbitals": {"the start in PBEsol": 272, "r²SCAN": 576, "LAK": 793, "HSE06": 3133}, "run_times": ["r²SCAN ground state, with core levels and field gradients, in VASP, 2 runs (162 to 163 atoms): 599 to 667 s each on 16 vCPUs (AMD EPYC, Intel Xeon).", "single points with a core hole in r²SCAN, then LAK, then HSE06, in VASP, 2 runs (163 atoms): 4,581 to 4,968 s each on 16 vCPUs (Intel Xeon).", "LAK ground state, with core levels and field gradients, in VASP (163 atoms): 582 s on 16 vCPUs (Intel Xeon).", "HSE06 ground state, with core levels and field gradients, in VASP (163 atoms): 2,753 s on 16 vCPUs (AMD EPYC)."]}